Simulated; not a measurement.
{"property": "segregation of a dopant, solute or vacancy to a planar fault", "host": "Si", "host_structure": "diamond-cubic", "fault": "intrinsic stacking fault on (1 1 1)", "guest": "Ga on a site of Si, neutral, with its carrier, as in a heavily doped crystal", "series": ["Guests on sites of Si at the intrinsic stacking fault on (1 1 1) in diamond-cubic Si"], "definition": "A segregation energy is that of the cell with the guest at a site, less that with it at the reference, 12.2 Å from the fault's middle. A negative one means that the fault binds the guest. The record is for this charge alone, which needn't be the stable one. The dopant's carrier stays in the cell, at 2.6×10²⁰ per cm³, so a shallow one stands for a heavily doped crystal, and not for a lone neutral dopant.", "method": "r²SCAN in VASP 6.6.1, with plane waves and PAW, in a fixed periodic cell of 192 sites, in which the faults lie 25 Å apart and the guest 13.3 Å from its images. The learned potential PET-MAD, which knows no charge, relaxed 24 starts, with the guest or its neighbours pushed off each site. r²SCAN relaxed every atom, from each ideal site, shaken and without symmetry. It took the PAW files Si and Ga_d, and our own optimiser moved the atoms. Any Bader charges are critic2's, on VASP's grid, and any moments are within the PAW spheres. The plane waves had a cutoff of 350 eV, with Gaussian smearing of 0.05 eV, and energies are taken to zero width. It was relaxed on 3×3×1 k-points, and its energy is on 5×5×2. Each final structure was run with and without spin, on the coarser mesh, unless it had closed shells and a gap of over 0.4 eV, and the lower state kept. HSE06 and PBEsol repeated the main sites as single points on r²SCAN's structures, at 350 and 350 eV. The structures were scaled by 0.999 for PBEsol, which brings the pure host to that functional's own volume. HSE06 began from r²SCAN's spin, at the one k-point (¼, ¼, ¼) and with a coarser grid for the orbitals, and its energies add r²SCAN's change from those to its own mesh and grid. There is no spin–orbit coupling, and no vibration or temperature. Neighbours are listed out to 2.87 Å, or to 1.22 times the nearest one's distance if that is more. The clean fault's and the perfect crystal's values are from smaller cells, with their own meshes and cutoffs.", "known_errors": "No segregation energy has been checked against a measurement. Wider or longer cells moved ten guests' energies by 0.003 eV (3%) on average, and at most by 0.019. A search with about three times the starts, and harder shakes, changed one of 32 cases drawn at random by over 0.01 eV: an interstitial H, by 0.08. None of those guests had a lone pair. Any checks and tests that are quoted were made in another program, our DFT code, on like cells. On 33 cases in semiconductors, the two programs' segregation energies differed on average by 0.005 eV (2%) in r²SCAN and 0.004 (2%) in HSE06, and at most by 0.04 of 1.5 eV.", "doubts": ["Some of these results are doubtful; see the notes after them."], "segregation_energy_on_the_site_nearest_the_fault's_middle_eV": {"r2SCAN": -0.119, "HSE06": -0.132, "PBEsol": -0.107}, "agreement": "The methods agree on the sign. They span 0.025, or 21% of their mean size.", "sites": [{"height_ang": -0.4, "segregation_energy_eV": {"r2SCAN": -0.119, "HSE06": -0.132, "PBEsol": -0.107}, "r2SCAN": {"without_the_guest": {"stacking": "hexagonal", "neighbours_ang": "3 Si at 2.358, 1 Si at 2.372"}, "neighbours_ang": "1 Si at 2.383, 3 Si at 2.393", "move_off_the_site_ang": 0.02, "bader_charge_e": 0.1, "segregation_on_the_coarser_mesh_eV": -0.102}}, {"height_ang": -2.77, "segregation_energy_eV": {"r2SCAN": -0.093, "HSE06": -0.102, "PBEsol": -0.086}, "r2SCAN": {"without_the_guest": {"stacking": "hexagonal", "neighbours_ang": "3 Si at 2.357, 1 Si at 2.372"}, "neighbours_ang": "4 Si at 2.385", "move_off_the_site_ang": 0.01, "bader_charge_e": 0.1, "segregation_on_the_coarser_mesh_eV": -0.072}}, {"height_ang": -3.56, "segregation_energy_eV": {"r2SCAN": -0.068}, "r2SCAN": {"without_the_guest": {"stacking": "cubic", "neighbours_ang": "4 Si at 2.356"}, "neighbours_ang": "1 Si at 2.369, 3 Si at 2.389", "move_off_the_site_ang": 0.02, "bader_charge_e": 0.1, "segregation_on_the_coarser_mesh_eV": -0.047}}, {"height_ang": -5.91, "segregation_energy_eV": {"r2SCAN": -0.027}, "r2SCAN": {"without_the_guest": {"stacking": "cubic", "neighbours_ang": "4 Si at 2.355"}, "neighbours_ang": "1 Si at 2.372, 3 Si at 2.380", "move_off_the_site_ang": 0.0, "bader_charge_e": 0.1, "segregation_on_the_coarser_mesh_eV": -0.009}}, {"height_ang": -9.84, "segregation_energy_eV": {"r2SCAN": -0.005}, "r2SCAN": {"without_the_guest": {"stacking": "cubic", "neighbours_ang": "4 Si at 2.355"}, "neighbours_ang": "1 Si at 2.373, 3 Si at 2.381", "move_off_the_site_ang": 0.01, "bader_charge_e": 0.1, "segregation_on_the_coarser_mesh_eV": 0.0}}, {"height_ang": -12.19, "role": "the reference", "stands_at_eV": 0.0, "r2SCAN": {"without_the_guest": {"stacking": "cubic", "neighbours_ang": "4 Si at 2.355"}, "neighbours_ang": "1 Si at 2.374, 3 Si at 2.381", "move_off_the_site_ang": 0.0, "bader_charge_e": 0.1}}], "relaxation_volume_at_the_reference_from_the_cell's_pressure_r2SCAN_ang3": 2.5, "clean_fault_r2SCAN": {"energy_mJ_per_m2": 55.2, "expansion_along_the_normal_ang": 0.042, "volume_for_each_site_ang3": 20.16}, "perfect_crystal_r2SCAN": {"space_group": "Fd-3m (227)", "unstrained_cell_to_which_the_indices_refer": {"a_ang": 5.44, "b_ang": 5.44, "c_ang": 5.44, "alpha": 90.0, "beta": 90.0, "gamma": 90.0}, "bulk_modulus_at_fixed_shape_and_sites_GPa": 98, "unstrained_gap_on_its_own_denser_mesh_eV": 0.78}, "structures_r2SCAN": {"about": "The atoms are those nearest the guest, in Å from it, with z along the fault's normal.", "cell_ang": [[11.54, -6.663, 0.0], [0.0, 13.325, 0.0], [0.0, 0.0, 25.168]], "at_a_height_of_-0.4_ang": ["Ga 0.000 0.000 0.000", "Si 0.000 0.000 -2.383", "Si 1.945 1.122 0.829", "Si 0.000 -2.245 0.830", "Si -1.944 1.122 0.829", "Si 1.937 3.329 0.027", "Si -1.913 -3.343 0.025", "Si -1.937 3.328 0.025", "Si 1.913 -3.343 0.026", "Si -3.852 0.013 0.026", "Si 3.852 0.013 0.025", "Si 0.000 -2.213 -3.163", "Si 1.917 1.107 -3.164", "Si -1.917 1.106 -3.163", "Si -1.933 1.116 3.184", "Si 1.935 1.118 3.183", "Si 0.000 -2.233 3.184", "Si 0.002 0.000 3.963"], "at_the_reference": ["Ga 0.000 0.000 0.000", "Si 0.000 -0.002 2.374", "Si 1.942 1.121 -0.802", "Si 0.000 -2.242 -0.801", "Si -1.942 1.121 -0.803", "Si 0.000 2.210 3.153", "Si 1.937 3.328 -0.012", "Si 3.851 0.013 -0.012", "Si -3.851 0.014 -0.012", "Si -1.938 3.327 -0.012", "Si -1.915 -1.106 3.153", "Si -1.914 -3.343 -0.013", "Si 1.915 -1.106 3.153", "Si 1.914 -3.342 -0.013", "Si 1.939 1.119 -3.142", "Si 0.000 -2.239 -3.142", "Si -1.939 1.119 -3.143"]}, "notes_on_the_results": {"doubts": ["In HSE06 a structure had a closed gap at its one k-point.", "On annealing, donors are measured to lower this fault's energy, and acceptors to leave it unchanged. Like calculations in our DFT code partly miss that: they bind P, As and Sb with their electrons, but also B and Ga with their holes, and they repel ionised P."]}, "run_times": ["r²SCAN relaxation of the perfect crystal, in VASP (2 atoms): 40 s on 16 vCPUs (AMD EPYC).", "r²SCAN relaxation of a fault, with single points of it and of the perfect crystal, in VASP (16 atoms): 158 s on 32 vCPUs (AMD EPYC).", "a search of a guest's sites and forms on the learned potential PET-MAD (192 atoms): 78 s on 16 vCPUs (AMD EPYC).", "r²SCAN runs of the wide cell without a guest, in VASP, 2 runs (192 atoms): 1,484 to 3,780 s each on 32 vCPUs (AMD EPYC).", "r²SCAN relaxation and single point of a guest at one site, in VASP, 6 runs (192 atoms): 10,682 to 14,347 s each on 32 vCPUs (AMD EPYC).", "HSE06 single points on r²SCAN's structures, in VASP, 3 runs (192 atoms): 730 to 1,461 s each on 32 vCPUs (AMD EPYC).", "PBEsol search for the perfect crystal's volume, in VASP (2 atoms): 10 s on 16 vCPUs (Intel Xeon).", "PBEsol single points on r²SCAN's structures, in VASP, 3 runs (192 atoms): 3,729 to 4,553 s each on 32 vCPUs (AMD EPYC)."]}